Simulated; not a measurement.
{"formula": "ZnNi4O5", "space_group": "Immm", "property": "refractive index and optical absorption", "method": {"name": "r²SCAN+U by independent particles, moved to HSE06's gap, without excitons, local fields, phonons or spin–orbit coupling", "program": "dft", "known_error": "We have no test on magnets, and in our tests on 54 other crystals with direct gaps over 1.2 eV, it missed the refractive index measured below the gap by 3% on average."}, "notes": ["In a magnet one shift for all transitions is crude, and those within an ion's own shell, which colour many such crystals, are missing. Its magnetic order, with its orbitals, has less symmetry than the given structure, and so adds to any difference between polarisations. Domains, or warmth, would average that part out.", "The onsets share the error of HSE06's gap. In our tests on 44 magnetic insulators of 3d metals, HSE06 missed the measured gap, mostly an edge of absorption, by 0.7 eV on average, and was usually too wide.", "The remaining notes are on the crystal's structure and ground state.", "In our tests on oxides of divalent Mn or Ni, the gap in r²SCAN with a U was mostly too narrow, by up to 1.8 eV.", "r²SCAN+U can choose the wrong magnetic order, or give one to a crystal that really has none."], "caution": "Some of these results are doubtful; see the notes after them.", "structure": {"cell": {"a": 2.974, "b": 4.195, "c": 14.848}, "sites": [["Zn", "2a", 0, 0, 0], ["Ni", "4i", 0, 0, 0.2008], ["Ni", "4i", 0, 0, 0.3994], ["O", "2d", 0.5, 0, 0.5], ["O", "4j", 0.5, 0, 0.102], ["O", "4j", 0.5, 0, 0.3003]], "relaxed_in": "r²SCAN+U (U = 2.4 eV on Ni)", "starting_structure": "a calculated one from the Materials Project"}, "values": {"refractive_index_at_long_wavelengths": 2.16, "electronic_permittivity": 4.69, "refractive_index_at_589_nm": 2.23, "refractive_index_at_589_nm_by_polarisation": {"along a": 2.22, "along b": 2.24, "along c": 2.23}, "birefringence_at_long_wavelengths": 0.009, "birefringence_at_589_nm": 0.011, "abbe_number": 25, "onset_of_direct_absorption_at_1_per_μm_eV": 4.72, "onset_above_band_gap_eV": 0.86, "onset_of_direct_absorption_at_10_per_μm_eV": 4.96, "direct_absorption_at_589_nm_per_μm": 0, "efficiency_of_an_ideal_solar_cell_0.5_μm_thick_by_direct_absorption_percent": 0.0}, "ground_state": {"method": "r²SCAN+U", "program": "dft", "energy_above_hull_meV_per_atom": 24, "magnetic_order": "antiferromagnetic"}, "notes_on_the_results": {"notes": ["Every transition is moved up by 1.04 eV, which makes the least direct gap 3.86 eV, as in HSE06. That is also its band gap, to within 0.02 eV.", "The transition across r²SCAN+U's least direct gap is forbidden or nearly so: its Kane energy 2|p|²/m is under 0.01 eV. The first transition at that point whose mean Kane energy is 1 eV or more lies 1.55 eV higher.", "Direct absorption that is under 1 per μm, but can still matter in a thick piece, begins at the least direct gap of 3.86 eV.", "The polarisations' onsets lie close together: their spread, from where one reaches 1 per μm to where all do, is 0.04 eV.", "Up to 11 eV, the mean ε₂, smoothed, has a peak of 10 at 5.7 eV.", "The order of its spins splits polarisations that the given structure makes alike, so the spread of the onsets is unsure, and the birefringence may owe something to that order."]}, "run_times": {"this_property": ["HSE06 single point with band energies (20 atoms, 60 k-points, bands at 4 k-points, spin-polarised): 72 s on 16 vCPUs (AMD EPYC).", "r²SCAN+U single point with independent-particle optics, 2 runs (20 atoms, 240 k-points, spin-polarised): 62 s (1 k-point for the optics, 69 empty bands) and 29 min (87 empty bands) on 16 vCPUs (AMD EPYC).", "Together these used 8.4 vCPU-hours."]}}